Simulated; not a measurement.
{"film": "amorphous In–W–Zn oxide (In:W:Zn = 3:1:2)", "defect": "an oxygen vacancy", "series": "Oxygen vacancies in amorphous In–W–Zn oxide (In:W:Zn = 3:1:2), from site to site", "method": "Plane-wave PAW DFT in our DFT code, at the one k-point (¼, ¼, ¼) and at the film's own fixed lattice. r²SCAN found the structures, with the middle of a smooth cutoff at 330 eV in the searches and then at 540 eV. HSE06, DD-PBE0 and HISS are single points at those structures, at 510 eV. DD-PBE0 has 1/ε∞ = 0.254 of exact exchange, by the film's calculated ε∞, and HISS is a double range-separated hybrid. An even number of electrons was relaxed without spin, and then tested for a lower magnetic state in r²SCAN, but in the hybrids' single points only at saddles with a narrow gap, and where W has about a fifth or more of r²SCAN's highest filled level. \"HSE06, relaxed\" is no single point, but has each structure converged again in HSE06. At each charge DFT relaxed starting structures about the site, and for a full shell that stayed there a learned potential proposed more. The lowest form at the site was taken, which needn't be the lowest in the cell. Where hops were searched, it then settled, step by step, into any lower minimum that it reaches with its electrons kept, either over less than 0.2 eV or, if that minimum is no hop away, by a way no higher than its lowest hop. Values are for the settled form unless they say otherwise. No search was made for single electrons on one or two W ions, which r²SCAN may not hold. A vacancy lies at that O site of the perfect film which is left over when all O are matched to those by the least movement, so it can move while trapped electrons stay on some of the same metals. An ionised one often settles at another site, and its main level then includes that move. Annealing, which wasn't done, would let an ionised one find lower sites and the glass close up further about it, and so raise its levels. Where no other start held two electrons, some moved metals or an O by 1 to 3 Å to make room for them, and how fast such a form arises is unknown. A formation energy has the Fermi level at the conduction edge, counts O from ½O₂ and H from ½H₂ at rest, and has Kumagai and Oba's correction for a charge's images. A level (q/q′) is the Fermi level at which those charges tie. Levels are counted from the same method's conduction edge in the perfect cell, with its atoms at rest, so a negative one is in the gap and a positive one in the band. That edge is at Γ, from a 2×2×2 mesh. Electrons that spread over more than a quarter of the atoms are the band's, and give no value. Atoms' shares and charges, lengths and harmonic wavenumbers are r²SCAN's. A free energy adds the ideal gas and three modes for each atom that comes or goes, and no other change in the film's vibrations or edges. To see whether the glass itself had relaxed, each full shell's form was undone, with any missing O put back in the best of up to 25 holes. A form one hop away wasn't, and may include such a gain. It's the end of one of the lowest few hops, and others may end lower. A metal counts as bonded to O and to H within 2.65 and 2.45 Å for In, 2.55 and 2.25 Å for W and 2.5 and 2.25 Å for Zn. A bond to O is broken or made if it passes that by 0.15 Å on both sides. Coordinates are in Å from the O, the vacant site, the H or the middle of two H.", "film's_making": "The film is modelled by 6 cubic and periodic cells of 155 atoms, with no surface and no hydrogen of their own. They're fully oxidised (In at +3, W at +6, Zn at +2), so no cation dopes them, and they have no carriers. A learned potential cooled each from a melt, at 30 K/ps from 1,900 to 700 K, at no pressure. Its cations began mixed at random, and cells so small can't show whether they would separate. r²SCAN relaxed the cells to zero pressure, though a cube keeps a shear stress, mostly of 1 to 2 GPa, and aged them: it put a vacancy (neutral, and +2) or a proton at each O, or a hydride beside each metal atom, relaxed, undid that and relaxed again, and kept forms that were over 0.04 eV lower with no O–O or metal–metal bond. A wider search can still find lower ones. A sputtered or ALD film isn't made so, and its structure may differ.", "known_errors": "A random sample of defects was repeated, across some tens of amorphous oxides of In or Sn with various other cations. At the same structures, 34 r²SCAN levels differed in VASP by 0.03 eV, and 70 formation energies by 0.05 (root mean squares; 2 and 4% of the gap). From each method's conduction edge, 136 levels lay on average 0.53 eV higher in r²SCAN than in the RPA with G₀W₀'s edge, and 0.38 higher in HSE06 (20 and 14% of G₀W₀'s gap). DD-PBE0's and HISS's differed from the RPA's by 2 and 4% of it (root mean squares), though their gaps are 19 and 23% wider. None of those was a one-electron level, or that of a hydroxyl's own search. The following tests are of the same methods in amorphous In–Ga–Zn oxides, and not in this film. At 34 sites r²SCAN's search was repeated with twice the effort and another seed. Of their 60 forms, 49 kept their energy within 0.05 eV. Seven came out lower, by up to 0.4 eV (about 30% of r²SCAN's gap), and four higher, by up to 0.75. Forms in five compositions were relaxed again in cells eight times as large, in r²SCAN at the lower cutoff and with no new search. Some bare vacancies then gave their electrons to the band, and fell by 0.4 to 1.5 eV (30% of r²SCAN's gap or more), so the small cell can hold forms that a film wouldn't. They were all three neutral ones whose filled level lay within 0.3 eV of the conduction edge, three of 13 from there to 0.7, and seven of nine at +1 within 0.6, but none of 13 deeper forms. With electrons kept at the defect, 39 levels moved by 0.05 eV (root mean square; 4% of that gap), and 81 formation energies by 0.06, but 20 others, in which more than five atoms move over 0.5 Å, by 0.18 (15%). Where the ionised vacancy barely stays at its site, how far it settles depends on the search. ", "lab_check": "Nothing that this method gives for defects in this film has been checked against measurements. Against six measured amorphous oxides with Sn or Mg, HSE06's gaps were on average 31% too narrow, and HISS's and DD-PBE0's 12 and 15% off (root mean squares). What follows is of the same method in oxides of In, Ga and Zn alone. We found no measured thermodynamic level or formation energy of this defect in an amorphous film, so those and their trends with composition are unchecked. In crystalline ZnO, each method makes the vacancy deep, with no stable +1 charge, as is observed. Its filled level's depth there was 32% (1.0 eV) less than its absorption peak's energy in HSE06, which misses our bar of 0.8 eV, and 9 to 11% less in DD-PBE0 and HISS. With no bar set, 53 neutral vacancies' filled levels in amorphous InGaZnO₄ were compared with the mean optical depths of states in two sorts of transistor, which were put down to vacancies only by comparison with DFT. On average HSE06's were 17 and 31% too shallow, DD-PBE0's 36 and 13% too deep, and HISS's within 15%. HSE06's gap of amorphous InGaZnO₄ is 21% under measured ones, and DD-PBE0's and HISS's are 8 to 9% over.", "cell": {"atoms": "In30 W10 Zn20 O95", "side_Å": 12.56, "film's_density_g/cm³": 6.67}, "site": "cell 5, site 111 (In2W), an O that was chosen at random, apart from its cell's others", "that_O_in_the_perfect_film": {"its_metals_(and_how_many_O_each_has)": "W at 2.03 Å (5 O), In at 2.11 Å (5 O), In at 2.21 Å (6 O)", "Bader_charge_e": -1.24, "electron's_potential_energy_over_the_mean_at_O_eV": -0.0, "atoms_within_3.5_Å_xyz": "O 0.00 0.00 0.00; W -1.64 0.02 1.19; In 1.36 1.59 0.24; In 1.22 -1.84 -0.06; O -0.49 1.11 2.25; O -1.47 -1.76 1.14; O 2.39 -0.21 1.21; O -2.70 0.83 -0.08; O -0.02 -0.93 -2.84; O 2.38 -1.00 -1.63; In 1.22 -0.30 2.99; O 0.41 3.06 -1.08; O 0.91 -2.44 2.02"}, "cell's_gap_eV": {"r²SCAN": 1.87, "HSE06": 2.98, "DD-PBE0": 3.73, "HISS": 3.85, "HSE06, relaxed": 3.05}, "calculated_static_permittivity_in_the_correction": 18.7, "charges": [{"charge": "+2", "starting_structures": "27", "film's_change": {"furthest_move": "O by 1.24 Å", "move_over_0.5_Å": "9 O and 3 Zn", "bonds_broken": "1 In–O, 2 W–O and 2 Zn–O", "bonds_made": "1 In–O, 1 W–O and 5 Zn–O"}, "atoms_within_3.5_Å_xyz": "O -0.09 0.89 1.30; W -1.72 0.13 1.17; O 0.32 -1.03 -1.92; O -1.41 -1.59 0.88; In 1.66 1.66 0.13; In 1.35 -2.04 -0.21; O 2.47 -0.11 1.08; O -2.61 0.88 -0.20; O 0.93 -2.33 1.88; In 1.30 -0.28 2.85; O 0.48 2.95 -1.12; O 2.71 -0.98 -1.41; Zn -0.91 -2.56 -2.20", "formation_energy_eV": {"r²SCAN": 3.89, "HSE06": 4.09, "DD-PBE0": 4.78, "HISS": 5.03, "HSE06, relaxed": 4.13}, "of_which_the_images'_correction_in_r²SCAN_eV": 0.28}, {"charge": "+1", "starting_structures": "3, of which 2 gave electrons to the conduction band", "trapped_electrons": {"of_the_highest_filled_level": "In with 4 O has 36% (and gains 0.52 e)"}, "film's_change": {"furthest_move": "O by 0.95 Å", "move_over_0.5_Å": "4 O and 1 Zn", "bonds_broken": "1 Zn–O", "bonds_made": "2 In–O and 2 Zn–O"}, "trapped_electrons'_Kohn–Sham_level_eV": {"r²SCAN": -0.97, "HSE06": -1.53, "DD-PBE0": -2.24, "HISS": -2.05, "HSE06, relaxed": -1.67}, "formation_energy_eV": {"r²SCAN": 4.08, "HSE06": 4.06, "DD-PBE0": 4.42, "HISS": 4.8, "HSE06, relaxed": 4.08}, "of_which_the_images'_correction_in_r²SCAN_eV": 0.08}, {"charge": "0", "starting_structures": "31, of which 2 went to another place or bonding and 1 gave electrons to the conduction band", "trapped_electrons": {"of_the_highest_filled_level": "In with 3 O has 35% (and gains 0.93 e)"}, "film's_change": {"furthest_move": "O by 1.07 Å", "move_over_0.5_Å": "6 O, 1 Zn, 1 In and 1 W", "bonds_broken": "3 In–O and 1 Zn–O", "bonds_made": "2 In–O, 1 W–O and 2 Zn–O"}, "atoms_within_3.5_Å_xyz": "In 1.15 1.61 0.25; O -1.25 -1.41 1.07; In 1.53 -1.95 -0.10; W -2.12 0.11 1.40; O 0.12 -1.03 -2.33; O -0.97 1.18 2.27; O -2.70 1.12 -0.01; O 2.78 -0.65 1.14; In 1.40 -0.38 2.75; O 0.96 -2.49 1.96; O 2.68 -1.13 -1.66; O 0.31 3.17 -1.10; Zn -1.07 -2.58 -2.09", "trapped_electrons'_Kohn–Sham_level_eV": {"r²SCAN": -0.91, "HSE06": -1.45, "DD-PBE0": -2.15, "HISS": -1.87, "HSE06, relaxed": -1.49}, "formation_energy_eV": {"r²SCAN": 3.58, "HSE06": 3.25, "DD-PBE0": 3.27, "HISS": 3.63, "HSE06, relaxed": 3.25}}], "level_(+2/0)_from_the_conduction_edge_eV": {"r²SCAN": -0.16, "HSE06": -0.42, "DD-PBE0": -0.76, "HISS": -0.7, "HSE06, relaxed": -0.44}, "stable_charge_at_the_conduction_edge,_before_any_hop": {"r²SCAN": "0", "HSE06": "0", "DD-PBE0": "0", "HISS": "0", "HSE06, relaxed": "0"}, "those_methods_agree_on_it": true, "levels_with_every_charge_at_the_chosen_site_eV": {"(+2/+1)": {"r²SCAN": 0.19, "HSE06": -0.03, "DD-PBE0": -0.36, "HISS": -0.23, "HSE06, relaxed": -0.06}, "(+1/0)": {"r²SCAN": -0.51, "HSE06": -0.81, "DD-PBE0": -1.16, "HISS": -1.17, "HSE06, relaxed": -0.83}}, "correlation_energy_U_there,_the_second_electron's_level_less_the_first's_eV": {"r²SCAN": -0.7, "HSE06": -0.79, "DD-PBE0": -0.8, "HISS": -0.94, "HSE06, relaxed": -0.77}, "note_on_the_runs": "A run of rough relaxations has up to four, with the time of all and the steps of the longest.", "run_times": ["rough r²SCAN relaxations of a search, in our DFT code, 40 runs (154 to 155 atoms): 52 to 3,136 s each on 4 vCPUs (AMD EPYC, Intel Xeon).", "relaxations with a learned potential, and not DFT, 2 runs (154 atoms): 3 to 6 s each on one shared H100.", "r²SCAN relaxation and single point, in our DFT code, 4 runs (154 to 155 atoms): 280 to 851 s each on 8 vCPUs (AMD EPYC, Intel Xeon).", "single points in HSE06, DD-PBE0, HISS, with the search for lower states, in our DFT code (154 atoms): 2,013 s on 16 vCPUs (Intel Xeon).", "HSE06 relaxation and single point, in our DFT code, 2 runs (154 atoms): 501 to 559 s each on 16 vCPUs (AMD EPYC).", "single points in HSE06, DD-PBE0, HISS, with the search for lower states, in our DFT code, 3 runs (154 to 155 atoms): 45 to 134 s each on one H100.", "HSE06 relaxation and single point, in our DFT code, 2 runs (154 to 155 atoms): 32 to 41 s each on one H100.", "the molecule O₂ in each method, in our DFT code (2 atoms): 59 s on one H200.", "r²SCAN force constants by finite differences, in our DFT code (155 atoms): 184 s on 8 vCPUs (AMD EPYC).", "single points in r²SCAN, HSE06, DD-PBE0, HISS, with the search for lower states, in our DFT code (155 atoms): 114 s on one H100.", "single points in HSE06, with the search for lower states, in our DFT code (155 atoms): 40 s on one H100."]}